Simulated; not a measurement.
{"formula": "KThF5", "space_group": "C2/c", "property": "band gap", "method": {"name": "HSE06, without phonons or spin–orbit coupling, but for the values that name the coupling", "program": "dft"}, "notes": ["HSE06's band edges were sought on its k-mesh, at points where the ground state's bands lie at or near their edges, and where its own levels pointed to a narrower gap. So a place that symmetry doesn't fix is usually taken from those bands, and is only rough.", "The change that spin–orbit coupling makes to the gap is from HSE06 made self-consistent with it.", "Coordinates of k are in the reciprocal axes of the conventional cell."], "structure": {"cell": {"a": 4.555, "b": 16.804, "c": 6.051, "beta": 93.05}, "sites": [["K", "4e", 0, 0.1821, 0.25], ["Th", "4e", 0, 0.4211, 0.25], ["F", "4e", 0, 0.8847, 0.25], ["F", "8f", 0.0125, 0.3207, 0.0111], ["F", "8f", 0.2316, 0.4682, 0.5927]], "relaxed_in": "r²SCAN", "starting_structure": "a calculated one from the Alexandria database"}, "values": {"band_gap_eV": 9.22, "gap_type": "indirect", "valence_top_at": "near k = (0.38, 0, 0.3)", "conduction_bottom_at": "Γ", "least_direct_gap_eV": 9.37, "least_direct_gap_at": "near k = (0.4, 0, 0.17)", "band_gap_with_spin_orbit_eV": 9.07, "least_direct_gap_with_spin_orbit_eV": 9.2}, "ground_state": {"method": "r²SCAN", "program": "dft", "energy_above_hull_meV_per_atom": 34, "band_gap_eV": 7.38, "band_gap_with_spin_orbit_eV": 7.23, "magnetic_order": "none"}, "notes_on_the_results": {"on_the_method": {"known_error": "In our tests on 19 halides to which it gave over 6 eV, HSE06 was 2 eV narrower than the measured gap on average."}}, "run_times": {"this_property": ["HSE06 single point with band energies, 2 runs (14 atoms, 36 k-points): 18 s (bands at 5 k-points) and 32 s (bands at 2 k-points) on 16 vCPUs (Intel Xeon).", "HSE06+SOC single point with band energies (14 atoms, 36 k-points, bands at 2 k-points): 3.5 min on 16 vCPUs (Intel Xeon).", "Together these used 70 vCPU-minutes."]}}